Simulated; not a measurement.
{"subject": "A step of wet etching: the Si–H bond of Si(SiH₃)₃–H, attacked in water by HO₂⁻, as an oxidant, with 4 further water molecules", "context": "The cluster is a free molecule that stands for one site of silicon, with no lattice to hold it. The etchant is met in the SC-1 clean. Clusters and etchants are crossed systematically, so this needn't be a workable etch, and one step's rate isn't a film's etch rate.", "cluster_smiles": "[SiH3][Si:1]([SiH3])([SiH3])[H:2]", "etchant_smiles": "[O-:3][OH:4]", "numbered_atoms": "1 is the centre, 2 leaves it, and 3 or an atom like it attacks, and parts from 4. Protons on N, O, S and halogens are free to move, so the names are of the starting forms.", "total_charge": -1, "method": {"search": "A learned potential (OrbMol-v2), with a correction for the solvent that we fitted to DFT, searched at random for the complexes, intermediates and saddles, with protons passing directly or by way of the other molecules. It kept only paths on which the named etchant breaks the named bond, though a water may bind the centre too, and which leave the cluster's other bonds whole. So an attack by another of the molecules, on another bond or on a capping group may be faster. Most of that search ran on a quicker network that we taught to copy the potential, which then refined the lowest. All structures are closed shells, so no path by way of radicals, or of the solid's own electrons and holes, was searched.", "structures_and_vibrations": "B3LYP-D4 in PySCF, in a C-PCM continuum of water with SMD's radii (but at least 2 Å for metals), then converged the lowest candidates, followed each saddle downhill to both its ends by relaxations in short steps, and gave the vibrations, by differences of its forces. Its basis is def2-SVP on H to F, and def2-TZVP on heavier atoms without the main groups' f functions, with diffuse functions on N, chalcogens and halogens. Every structure, vibration and energy here is from DFT or beyond. ", "energies": "Final energies are single points by PySCF, in the def2-TZVPD basis with density fitting, in SMD's continuum of water at 25 °C, with SMD18's radii for Br and I and at least 2 Å for each metal. Elements past Kr have def2's scalar-relativistic core potentials, and there is no other relativity, no spin–orbit coupling and no counterpoise correction. The second continuum is C-PCM, with 1.2 times the van der Waals radii (1.32 Å for H, and at least 2.4 Å for metals) and no surface tensions. The values in a vacuum are on the same structures. There most ions with two or more negative charges don't bind their last electrons, which only the basis holds in. CCSD(T) is a composite estimate of its basis limit in a vacuum, with ωB97M-V's solvation energy added: Hartree–Fock in quadruple zeta, MP2's correlation extrapolated from triple and quadruple zeta (both by PySCF), and Psi4's DLPNO-CCSD(T) less its local MP2 in triple zeta, with its normal cut-offs, but for a tight one on pairs and looser ones on triples. The bases are jun-cc-pV(n+d)Z for H, B to F and Al to Cl, cc-pwCVnZ for the d block, and aug-cc-pwCVnZ less its highest diffuse shell for the heavier p block, with core potentials from Cu on. The d block's outer cores and the heavier p block's d shells are correlated, and other cores are frozen. On 14 small reactions of ours, the local approximation was 0.014 eV (0.6% of their mean size) from canonical CCSD(T) on average, and at most 0.04 eV (3%), and bound every complex a little too weakly.", "charges_and_bond_orders": "Charges, Wiberg's bond orders (both in intrinsic atomic orbitals) and frontier levels are ωB97M-V's in SMD. Atoms are numbered by their lines in that point's own structure, and angles are in degrees.", "free_energies": "A free energy adds to each method's energy the zero-point and thermal terms of a rigid rotor and harmonic oscillator, with Grimme's free-rotor entropy for soft modes, at 1 mol/L. Each state is the lowest arrangement that was found for it, with no symmetry number or entropy of conformers, so values are for one bond. Changes of conformer and of hydrogen bonds, the moves of protons away from an intermediate's centre or within the reactants' and products' complexes, and a metal's uptake of water are all taken to be fast.", "barriers_and_rates": "The barrier is the largest rise in free energy along the path, from the separate reactants, their complex, or any intermediate that is reached before that rise's top. B3LYP-D4, with estimated thermal terms, judges which minima off the path are so reached. But where such a minimum seemed deep enough to raise the barrier, and its way in lay within about 30 kJ/mol of that top, ωB97M-V at 25 °C settles it for all methods. Every method's barrier is along the path that is lowest by ωB97M-V, which needn't be its own lowest. Rates are Eyring's, with no tunnelling or recrossing. The continuum is that of pure water at 25 °C at every temperature, which is a rough stand-in for a hot or concentrated bath, and its own entropy is counted in the energy. Bringing molecules together costs a gas's entropy here, so a barrier from the separate reactants probably grows too fast with temperature, by roughly 15 kJ/mol in 100 K, and these rates give no reliable activation energy."}, "known_errors": "These calculations missed their check against measurements, in every method. On 31 measured rates of molecules in water, ωB97M-V's barriers are 13 kJ/mol (17%) off on average, which is over a hundredfold in rate. It orders 49 of 53 clearly different pairs of molecules' rates rightly, but its differences are about as far off as the measured ones are large. Against 19 etch rates of Si, Ge and their compounds, each taken as one site's barrier, it's 27 kJ/mol (30%) off, and orders only 16 of 21 clear pairs rightly, so it doesn't predict selectivities. Its 22 activation energies are 30 kJ/mol (51%) too low on average. No molecule tested an oxidation, fluoride's attack on Si, or any bond of Si or Ge but Si–O, and nothing tested HfO₂, ZrO₂, a low-k film or any III–V compound but AlN. For Si–Si and Si–H bonds, ωB97M-V's barriers are 4 kJ/mol (5%) off on average against five etch rates of silicon, in baths with no oxidant. In our oxidations by peroxides, ωB97M-V is on average 14 kJ/mol (about 12% of the barrier) above CCSD(T) at 100 highest saddles whose O–O is over 1.7 Å, by up to 49, but on average level with it at 292 shorter ones. So a barrier with a long O–O is probably too high, and its choice between two mechanisms with unlike O–O lengths is unreliable. The products' complex is the lowest oxidised form that was found, which may lie further steps beyond the last saddle. In our own tests, three new searches in place of the one, with an earlier and less thorough way of following them up, moved 102 barriers by 4 kJ/mol (6%) on average, 13 of them by over 10, and by at most 26. Converging and vibrating the structures again in a triple-zeta basis on every atom moved 21 smaller cases' barriers by 1.2 kJ/mol (1.4%) on average, and by at most 4. The forces leave out the grid's response. Adding it, on a finer grid, moved 34 structures' free energies by 0.3 kJ/mol on average (0.4% of a typical barrier), and by at most 3.", "separate_reactants": {"about": "The zero of every level is the cluster alone at 1 mol/L, and the etchant together with its waters at 1 mol/L, each in the continuum. The etchant's waters are arranged as in a further search, for forms with fewer hydrogen bonds, whose softer vibrations lower the free energy. ", "cluster": {"centre": "Si2", "centre's_charge": -0.0, "centre's_neighbours": [{"atoms": "Si2–H8", "group": "H, which leaves", "length_ang": 1.491, "bond_order": 0.96, "charge": -0.09}, {"atoms": "Si2–Si1", "group": "SiH₃", "length_ang": 2.346, "bond_order": 1.0, "charge": 0.41, "angle_from_the_leaving_atom": 109}, {"atoms": "Si2–Si3", "group": "SiH₃", "length_ang": 2.346, "bond_order": 1.0, "charge": 0.41, "angle_from_the_leaving_atom": 109}, {"atoms": "Si2–Si4", "group": "SiH₃", "length_ang": 2.346, "bond_order": 1.0, "charge": 0.41, "angle_from_the_leaving_atom": 109}], "highest_filled_eV": -9.767, "lowest_empty_eV": 1.078}, "etchant_with_its_waters": {"molecules": "HO₂⁻ + 4 H₂O", "highest_filled_eV": -9.033, "imaginary_modes_counted_as_real_per_cm": ["29i"]}}, "mechanism": "oxidation in several steps", "lowest_path_found": [{"point": "the reactants' complex", "molecules": "Si₄H₁₀ + HO₂⁻ + 4 H₂O", "free_energy_at_25_C_kJ_per_mol": {"ωB97M-V": 45.2, "PBE0-D3(BJ)": 48.8, "r²SCAN-D4": 44.0, "LC-ωPBE-D3(BJ)": 52.7, "ωB97M-V in C-PCM": 40.3}, "energy_without_thermal_terms_by_ωB97M-V_kJ_per_mol": -32.0, "centre": "Si2", "centre's_charge": 0.02, "centre's_neighbours": [{"atoms": "Si2–H5", "group": "H, which leaves", "length_ang": 1.499, "bond_order": 0.94, "charge": -0.12}, {"atoms": "Si2–Si1", "group": "SiH₃", "length_ang": 2.339, "bond_order": 1.0, "charge": 0.42, "angle_from_the_leaving_atom": 109}, {"atoms": "Si2–Si3", "group": "SiH₃", "length_ang": 2.343, "bond_order": 1.0, "charge": 0.41, "angle_from_the_leaving_atom": 105}, {"atoms": "Si2–Si4", "group": "SiH₃", "length_ang": 2.338, "bond_order": 1.0, "charge": 0.43, "angle_from_the_leaving_atom": 108}]}, {"point": "saddle 1", "what": "Between the two ends of its descents, Si2–O6 forms.", "unstable_mode_per_cm": "80i", "that_mode_mostly_changes": ["Si2–O6"], "free_energy_at_25_C_kJ_per_mol": {"ωB97M-V": 53.8, "PBE0-D3(BJ)": 58.5, "r²SCAN-D4": 52.7, "LC-ωPBE-D3(BJ)": 64.5, "ωB97M-V in C-PCM": 43.4}, "energy_without_thermal_terms_by_ωB97M-V_kJ_per_mol": -26.1, "centre": "Si2", "centre's_charge": 0.11, "centre's_neighbours": [{"atoms": "Si2–H5", "group": "H, which leaves", "length_ang": 1.54, "bond_order": 0.83, "charge": -0.22}, {"atoms": "Si2–Si1", "group": "SiH₃", "length_ang": 2.343, "bond_order": 0.98, "charge": 0.39, "angle_from_the_leaving_atom": 95}, {"atoms": "Si2–Si3", "group": "SiH₃", "length_ang": 2.344, "bond_order": 0.98, "charge": 0.41, "angle_from_the_leaving_atom": 96}, {"atoms": "Si2–Si4", "group": "SiH₃", "length_ang": 2.342, "bond_order": 0.98, "charge": 0.41, "angle_from_the_leaving_atom": 98}, {"atoms": "Si2–O6", "group": "O(O)", "length_ang": 2.281, "bond_order": 0.16, "charge": -0.55, "hydrogen_bonds_accepted": 2, "angle_from_the_leaving_atom": 178}]}, {"point": "intermediate 1", "what": "an adduct", "molecules": "Si₄H₁₁O₂⁻ + 4 H₂O", "free_energy_at_25_C_kJ_per_mol": {"ωB97M-V": 42.6, "PBE0-D3(BJ)": 46.6, "r²SCAN-D4": 40.4, "LC-ωPBE-D3(BJ)": 55.1, "ωB97M-V in C-PCM": 30.8}, "energy_without_thermal_terms_by_ωB97M-V_kJ_per_mol": -33.9, "centre": "Si2", "centre's_charge": 0.22, "centre's_neighbours": [{"atoms": "Si2–H5", "group": "H, which leaves", "length_ang": 1.586, "bond_order": 0.72, "charge": -0.28}, {"atoms": "Si2–Si1", "group": "SiH₃", "length_ang": 2.343, "bond_order": 0.96, "charge": 0.37, "angle_from_the_leaving_atom": 89}, {"atoms": "Si2–Si3", "group": "SiH₃", "length_ang": 2.35, "bond_order": 0.95, "charge": 0.36, "angle_from_the_leaving_atom": 88}, {"atoms": "Si2–Si4", "group": "SiH₃", "length_ang": 2.343, "bond_order": 0.97, "charge": 0.37, "angle_from_the_leaving_atom": 88}, {"atoms": "Si2–O6", "group": "O(O)", "length_ang": 1.953, "bond_order": 0.31, "charge": -0.54, "hydrogen_bonds_accepted": 2, "angle_from_the_leaving_atom": 175}]}, {"point": "saddle 2", "what": "Between the two ends of its descents, H5–O6 forms, Si2–H5 breaks and O6–O7 breaks.", "unstable_mode_per_cm": "669i", "that_mode_mostly_changes": ["H5–O6", "O6–O7"], "free_energy_at_25_C_kJ_per_mol": {"ωB97M-V": 115.7, "PBE0-D3(BJ)": 96.4, "r²SCAN-D4": 65.7, "LC-ωPBE-D3(BJ)": 143.7, "ωB97M-V in C-PCM": 107.3}, "energy_without_thermal_terms_by_ωB97M-V_kJ_per_mol": 47.5, "centre": "Si2", "centre's_charge": 0.38, "centre's_neighbours": [{"atoms": "Si2–H5", "group": "H, which leaves", "length_ang": 1.583, "bond_order": 0.59, "charge": -0.08}, {"atoms": "Si2–Si1", "group": "SiH₃", "length_ang": 2.35, "bond_order": 0.95, "charge": 0.34, "angle_from_the_leaving_atom": 126}, {"atoms": "Si2–Si3", "group": "SiH₃", "length_ang": 2.351, "bond_order": 0.95, "charge": 0.33, "angle_from_the_leaving_atom": 123}, {"atoms": "Si2–Si4", "group": "SiH₃", "length_ang": 2.415, "bond_order": 0.85, "charge": 0.27, "angle_from_the_leaving_atom": 87}, {"atoms": "Si2–O6", "group": "O(O)", "length_ang": 1.797, "bond_order": 0.47, "charge": -0.59, "hydrogen_bonds_accepted": 1, "angle_from_the_leaving_atom": 59}], "other_changing_bonds": [{"atoms": "H5–O6", "length_ang": 1.687, "bond_order": 0.23}, {"atoms": "O6–O7", "length_ang": 1.733, "bond_order": 0.67}]}, {"point": "the products' complex", "molecules": "Si₄H₉O⁻ + 5 H₂O", "free_energy_at_25_C_kJ_per_mol": {"ωB97M-V": -383.3, "PBE0-D3(BJ)": -385.9, "r²SCAN-D4": -387.3, "LC-ωPBE-D3(BJ)": -381.9, "ωB97M-V in C-PCM": -392.0}, "energy_without_thermal_terms_by_ωB97M-V_kJ_per_mol": -462.0, "centre": "Si2", "centre's_charge": 0.57, "centre's_neighbours": [{"atoms": "Si2–H5", "group": "H(O), which leaves", "length_ang": 2.804, "bond_order": 0, "charge": 0.37}, {"atoms": "Si2–Si1", "group": "SiH₃", "length_ang": 2.361, "bond_order": 0.93, "charge": 0.32}, {"atoms": "Si2–Si3", "group": "SiH₃", "length_ang": 2.361, "bond_order": 0.93, "charge": 0.32}, {"atoms": "Si2–Si4", "group": "SiH₃", "length_ang": 2.361, "bond_order": 0.93, "charge": 0.32}, {"atoms": "Si2–O7", "group": "O", "length_ang": 1.623, "bond_order": 0.88, "charge": -1.01, "hydrogen_bonds_accepted": 2}]}], "barrier": {"at_25_C_kJ_per_mol": {"ωB97M-V": 115.7, "PBE0-D3(BJ)": 96.4, "r²SCAN-D4": 65.7, "LC-ωPBE-D3(BJ)": 143.7, "ωB97M-V in C-PCM": 107.3}, "range_over_the_methods_kJ_per_mol": 78.0, "that_range_as_percent_of_ωB97M-V's_barrier": 67, "by_ωB97M-V_it_runs": "from the separate reactants to saddle 2", "its_parts_by_ωB97M-V_kJ_per_mol": {"energy_in_a_vacuum": -16.3, "the_continuum": 63.8, "zero_point_energy": 6.6, "thermal_enthalpy": -4.5, "minus_T_times_entropy": 66.1}, "the_same_rise_by_the_structures'_B3LYP-D4_kJ_per_mol": 107.5}, "rates": [{"celsius": 25, "barrier_by_ωB97M-V_kJ_per_mol": 115.7, "log10_of_the_rate_per_second_with_1_mol_per_L_of_etchant": {"ωB97M-V": -7.5, "PBE0-D3(BJ)": -4.1, "r²SCAN-D4": 1.3, "LC-ωPBE-D3(BJ)": -12.4, "ωB97M-V in C-PCM": -6.0}, "log10_of_the_dilute_rate_constant_from_the_separate_reactants_by_ωB97M-V_L_per_mol_s": -7.5}, {"celsius": 80, "barrier_by_ωB97M-V_kJ_per_mol": 127.2, "log10_of_the_rate_per_second_with_1_mol_per_L_of_etchant": {"ωB97M-V": -5.9, "PBE0-D3(BJ)": -3.1, "r²SCAN-D4": 1.5, "LC-ωPBE-D3(BJ)": -10.1, "ωB97M-V in C-PCM": -4.7}}], "another_path": {"mechanism": "oxidation in one step", "points": ["the reactants' complex", {"point": "saddle 3", "what": "Between the two ends of its descents, Si2–O6 forms, H5–O6 forms, Si2–H5 breaks and O6–O7 breaks.", "unstable_mode_per_cm": "663i", "that_mode_mostly_changes": ["H5–O6", "O6–O7"], "free_energy_at_25_C_kJ_per_mol": {"ωB97M-V": 118.1, "PBE0-D3(BJ)": 99.7, "r²SCAN-D4": 66.8, "LC-ωPBE-D3(BJ)": 145.4, "ωB97M-V in C-PCM": 109.7}, "energy_without_thermal_terms_by_ωB97M-V_kJ_per_mol": 56.1, "centre": "Si2", "centre's_charge": 0.35, "centre's_neighbours": [{"atoms": "Si2–H5", "group": "H, which leaves", "length_ang": 1.585, "bond_order": 0.59, "charge": -0.07}, {"atoms": "Si2–Si1", "group": "SiH₃", "length_ang": 2.409, "bond_order": 0.86, "charge": 0.29, "angle_from_the_leaving_atom": 88}, {"atoms": "Si2–Si3", "group": "SiH₃", "length_ang": 2.351, "bond_order": 0.95, "charge": 0.34, "angle_from_the_leaving_atom": 126}, {"atoms": "Si2–Si4", "group": "SiH₃", "length_ang": 2.347, "bond_order": 0.96, "charge": 0.35, "angle_from_the_leaving_atom": 122}, {"atoms": "Si2–O6", "group": "O(O)", "length_ang": 1.811, "bond_order": 0.46, "charge": -0.56, "hydrogen_bonds_accepted": 2, "angle_from_the_leaving_atom": 59}], "other_changing_bonds": [{"atoms": "H5–O6", "length_ang": 1.683, "bond_order": 0.23}, {"atoms": "O6–O7", "length_ang": 1.744, "bond_order": 0.67}]}, "the products' complex"], "barrier_at_25_C_kJ_per_mol": {"ωB97M-V": 118.1, "PBE0-D3(BJ)": 99.7, "r²SCAN-D4": 66.8, "LC-ωPBE-D3(BJ)": 145.4, "ωB97M-V in C-PCM": 109.7}}, "net_reaction": {"about": "That bond's reaction with the neutral reagent, between separate molecules in the continuum with no explicit water, each at 1 mol/L but for water, which is pure. The path's own products may differ from these, as by taking up water. Against eight measured equilibria, ωB97M-V's net reactions are 28 kJ/mol (109%) too favourable for the four in which HF replaces a borate's OH, and 6 (47%) off on average for the rest.", "smiles": "OO + [SiH3][SiH]([SiH3])[SiH3] >> O + O[Si]([SiH3])([SiH3])[SiH3]", "free_energy_at_25_C_kJ_per_mol": {"ωB97M-V": -391.8, "PBE0-D3(BJ)": -385.7, "r²SCAN-D4": -387.7, "LC-ωPBE-D3(BJ)": -392.3, "CCSD(T)": -401.8, "ωB97M-V in C-PCM": -389.2}, "energy_without_thermal_terms_by_ωB97M-V_kJ_per_mol": -408.0}, "starts_in_the_search": 7452, "series": ["Si–H, with H or SiH₃ on the centre, in which what changes is the number of SiH₃ groups on the centre", "Si–H, with OH or SiH₃ on the centre, in which what changes is the number of SiH₃ groups on the centre", "Si–H, with F or SiH₃ on the centre, in which what changes is the number of SiH₃ groups on the centre", "Si–H, with SiH₃ or GeH₃ on the centre, in which what changes is the number of GeH₃ groups on the centre", "M–H with three M′H₃ groups, in which what changes is the elements M and M′", "Si–H, with SiH₃ or OSiH₃ on the centre, in which what changes is the number of OSiH₃ groups on the centre", "Si(SiH₃)₃–H with each etchant"], "structures_ang": {"the separate cluster": ["Si -0.854 -2.035 -0.219", "Si -0.554 0.232 0.304", "Si -0.176 1.452 -1.663", "Si 1.281 0.477 1.745", "H 0.366 -2.557 -0.890", "H -1.093 -2.835 1.012", "H -2.010 -2.222 -1.136", "H -1.780 0.748 0.977", "H 1.048 0.942 -2.337", "H 0.017 2.896 -1.365", "H -1.322 1.314 -2.602", "H 1.491 1.907 2.096", "H 1.077 -0.292 3.001", "H 2.510 -0.028 1.078"], "the reactants' complex": ["Si 1.665 2.518 -0.457", "Si 1.058 1.710 1.653", "Si -1.270 1.645 1.905", "Si 2.012 -0.377 2.103", "H 1.532 2.681 2.691", "O 1.263 -0.981 -1.347", "O 0.361 -0.301 -0.420", "O -1.106 -2.228 0.527", "O -0.205 -2.864 -2.802", "O -2.692 -1.914 -1.715", "O -1.457 0.544 -2.090", "H 0.487 2.699 -1.342", "H 2.648 1.631 -1.129", "H 2.311 3.858 -0.328", "H -1.628 1.180 3.274", "H -1.845 3.008 1.730", "H -1.926 0.743 0.929", "H 2.819 -0.891 0.963", "H 0.991 -1.392 2.465", "H 2.951 -0.285 3.260", "H -0.509 -1.468 0.200", "H -1.440 -1.935 1.386", "H 2.019 -1.217 -0.782", "H 0.362 -2.255 -2.279", "H -1.114 -2.622 -2.525", "H -2.400 -0.992 -1.906", "H -2.272 -2.093 -0.841", "H -1.879 1.323 -1.698", "H -0.735 0.273 -1.427"], "saddle 1": ["Si -2.542 1.027 1.028", "Si -2.026 -0.359 -0.789", "Si -1.518 -2.615 -0.404", "Si -1.264 0.666 -2.752", "H -3.487 -0.581 -1.223", "O 0.113 -0.002 -0.082", "O 1.008 -0.831 -0.885", "O 0.563 -0.703 2.426", "O 3.797 1.470 0.665", "O 1.322 2.293 -0.072", "O 2.982 -1.148 1.074", "H -3.579 2.021 0.625", "H -1.400 1.791 1.596", "H -3.132 0.225 2.139", "H -2.772 -3.344 -0.046", "H -0.554 -2.869 0.698", "H -0.995 -3.290 -1.626", "H -2.403 1.174 -3.572", "H -0.524 -0.293 -3.622", "H -0.360 1.822 -2.509", "H 1.742 -1.023 -0.253", "H 0.097 -1.535 2.594", "H 0.320 -0.456 1.481", "H 4.030 1.951 1.473", "H 2.914 1.836 0.391", "H 0.808 1.416 -0.103", "H 1.265 2.650 -0.970", "H 2.254 -1.063 1.729", "H 3.340 -0.232 0.989"], "intermediate 1": ["Si -1.506 -2.777 -0.300", "Si -1.702 -0.470 -0.665", "Si -2.461 0.940 1.055", "Si -1.332 0.439 -2.792", "H -3.218 -0.694 -1.073", "O 0.114 -0.104 -0.047", "O 1.099 -0.801 -0.871", "O 0.653 -0.926 2.487", "O 3.570 1.770 0.857", "O 1.080 2.375 -0.101", "O 3.069 -0.952 1.046", "H -0.248 -3.272 0.329", "H -1.668 -3.530 -1.580", "H -2.624 -3.234 0.578", "H -3.248 2.060 0.459", "H -1.452 1.563 1.960", "H -3.406 0.184 1.928", "H -1.533 -0.594 -3.852", "H -0.001 1.062 -3.052", "H -2.351 1.499 -3.061", "H 1.844 -0.925 -0.226", "H 0.553 -0.157 3.068", "H 0.380 -0.604 1.589", "H 2.703 2.048 0.465", "H 4.232 1.979 0.180", "H 0.670 1.462 -0.101", "H 1.081 2.647 -1.031", "H 2.378 -0.990 1.742", "H 3.323 0.002 1.008"], "saddle 2": ["Si -2.793 0.888 1.442", "Si -0.814 1.295 0.242", "Si -0.893 0.198 -1.835", "Si -1.415 3.486 -0.575", "H 0.498 1.960 0.828", "O 0.365 0.316 1.180", "O 0.125 -1.374 1.477", "O 0.595 -3.168 -0.462", "O 2.691 -1.819 2.389", "O 2.982 0.014 0.193", "O 2.589 -1.878 -1.822", "H -2.815 -0.449 2.107", "H -3.009 1.904 2.512", "H -3.970 0.954 0.530", "H -1.972 0.791 -2.675", "H -1.158 -1.265 -1.754", "H 0.387 0.368 -2.581", "H -2.766 3.574 -1.213", "H -1.408 4.509 0.516", "H -0.445 3.987 -1.599", "H -0.674 -1.333 2.028", "H 0.335 -2.498 0.226", "H -0.185 -3.253 -1.031", "H 1.724 -1.740 2.214", "H 3.060 -1.236 1.695", "H 2.061 0.192 0.489", "H 2.878 -0.621 -0.552", "H 2.183 -1.436 -2.584", "H 1.845 -2.366 -1.385"], "the products' complex": ["Si -2.204 -0.046 2.351", "Si -0.050 -0.354 1.435", "Si 0.510 -2.617 1.806", "Si 1.421 0.914 2.777", "H 0.527 -1.044 -1.221", "O -0.720 -0.158 -3.731", "O 0.023 0.057 -0.133", "O 1.566 2.046 -0.885", "O -2.107 0.788 -1.496", "O 1.147 1.960 -3.655", "O 0.768 -1.704 -1.942", "H -2.242 -0.466 3.781", "H -3.232 -0.844 1.623", "H -2.634 1.380 2.292", "H 0.433 -2.949 3.258", "H 1.894 -2.929 1.350", "H -0.410 -3.544 1.088", "H 2.845 0.724 2.379", "H 1.302 0.518 4.210", "H 1.131 2.374 2.693", "H -1.326 0.193 -3.037", "H 1.184 2.850 -0.504", "H 0.967 1.300 -0.572", "H -2.834 0.202 -1.240", "H -1.327 0.501 -0.929", "H 0.488 1.235 -3.741", "H 1.306 2.024 -2.685", "H -0.156 -0.787 -3.225", "H 1.728 -1.624 -2.045"], "saddle 3": ["Si 2.633 1.704 1.899", "Si 0.949 0.841 0.409", "Si -0.795 2.307 0.987", "Si 1.929 1.464 -1.631", "H 1.208 -0.584 1.053", "O 0.005 -0.610 -0.123", "O -1.233 -0.528 -1.349", "O 1.174 -2.939 -1.176", "O -1.636 -1.795 1.780", "O -3.511 -0.359 0.193", "O -1.471 -3.072 -2.245", "H 2.227 1.568 3.332", "H 2.957 3.149 1.693", "H 3.923 0.961 1.770", "H -0.245 3.666 1.255", "H -1.477 1.853 2.231", "H -1.838 2.449 -0.066", "H 2.248 2.918 -1.644", "H 1.030 1.188 -2.791", "H 3.199 0.723 -1.877", "H -0.773 0.018 -2.008", "H 0.901 -2.098 -0.749", "H 0.345 -3.219 -1.615", "H -0.995 -1.395 1.145", "H -1.385 -1.432 2.643", "H -3.068 -0.857 0.909", "H -2.781 -0.269 -0.461", "H -1.432 -2.133 -1.919", "H -2.088 -3.518 -1.645"]}, "run_times": ["search by a learned potential (OrbMol-v2) plus a model of solvation (29 atoms): 749 s on 32 vCPUs (Intel Xeon).", "convergence of saddles, with the descents to their ends, by B3LYP-D4 in C-PCM water, in PySCF, 3 runs (29 atoms): 606 to 946 s each on 8 vCPUs (AMD EPYC).", "relaxation of the lowest candidates by B3LYP-D4 in C-PCM water, in PySCF, 4 runs (29 atoms): 48 to 493 s each on 8 vCPUs (AMD EPYC, Intel Xeon).", "vibrations by B3LYP-D4 in C-PCM water, in PySCF, 6 runs (29 atoms): 555 to 1,058 s each on 32 vCPUs (AMD EPYC, Intel Xeon).", "search by a learned potential (OrbMol-v2) plus a model of solvation, 3 runs (14 to 15 atoms): 21 to 593 s each on 16 vCPUs (AMD EPYC).", "relaxation of the lowest candidates by B3LYP-D4 in C-PCM water, in PySCF, 5 runs (3 to 15 atoms): 17 to 150 s each on 4 vCPUs (AMD EPYC).", "vibrations by B3LYP-D4 in C-PCM water, in PySCF, 2 runs (14 to 15 atoms): 98 to 125 s each on 16 vCPUs (AMD EPYC).", "vibrations by B3LYP-D4 in C-PCM water, in PySCF, 3 runs (3 to 15 atoms): 7 to 266 s each on 4 vCPUs (AMD EPYC).", "search by a learned potential (OrbMol-v2) plus a model of solvation, 2 runs (3 to 4 atoms): 10 to 60 s each on 4 vCPUs (AMD EPYC).", "def2-TZVPD single points in PySCF, in four functionals in SMD water, and in ωB97M-V also in C-PCM and a vacuum, 11 runs (3 to 29 atoms): 18 to 1,499 s each on 4 vCPUs (AMD EPYC, Intel Xeon)."]}